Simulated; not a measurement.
{"formula": "SrIrGa", "space_group": "P4/nmm", "property": "orbital make-up of the electronic states", "method": {"name": "r²SCAN, with Löwdin's projections of the states", "program": "our DFT code", "known_error": "In our tests on 61 crystals, our DFT code and VASP agreed within 0.05 eV on a centre and 1 point on a share nine times in ten, but another choice of orbitals often changes a share by 10 to 60% of itself, and typically moves a centre by 0.1 eV, or by 0.3 for an early metal's d and 0.7 for a metal's p."}, "notes": ["Our DFT code projects the states on free atoms' orbitals, made orthogonal by Löwdin's method, and our own script averages over energy, so counts and shares are approximate.", "A shell's centre is the mean energy of the middle 80% of its filled states, over all its element's atoms, and its marks are the means around their 10% and 90% points. Its count includes its share of the bonds, so a formally empty shell has one too.", "Energies are from the Fermi level, and states are counted down to −12 eV, or −17 for Ga 4s and Ga 4p. A shell may have gaps between its marks, so its centre is a mean and needn't be a level. Weight in a distant band can pull a mark far out, and the centre too.", "Densities of states are of both spins, and are converged to about 5%, except beside narrow peaks and in dips. Those at the Fermi level are averaged over about 0.1 eV, so beside a steep edge they take in its tail.", "The rest of the states lies in shells that aren't named, such as most elements' outer s, or in no orbital, as between the atoms. Most metals' empty p shells aren't projected on, so their neighbours' counts and shares take in part of that weight.", "The empty d shell of Sr is projected on for the shares, and not for the counts.", "The d shell of Sr is wide enough to take in part of the neighbours' states, so its weight at the Fermi level can be too high.", "These states are calculated without spin–orbit coupling, which would split Ir 5d."], "caution": "The crystal's structure or ground state is in some doubt; see the notes after the results.", "structure": {"origin_choice": 2, "cell": {"a": 4.381, "c": 7.452}, "sites": [["Sr", "2c", 0.25, 0.25, 0.3059], ["Ir", "2a", 0.75, 0.25, 0], ["Ga", "2c", 0.25, 0.25, 0.8329]], "relaxed_in": "r²SCAN", "starting_structure": "a calculated one from the Open Quantum Materials Database"}, "values": {"filled_shells": {"Ir 5d": {"electrons_per_atom": 8.2, "centre_eV": -2.6, "lower_mark_eV": -4.6, "upper_mark_eV": -1.1}, "Ga 4s": {"electrons_per_atom": 1.4, "centre_eV": -6.58, "lower_mark_eV": -8.4, "upper_mark_eV": -1.7}, "Ga 4p": {"electrons_per_atom": 2.6, "centre_eV": -2.68, "lower_mark_eV": -4.9, "upper_mark_eV": -0.7}}, "states_at_the_fermi_level_per_eV_per_atom": 0.12, "mean_states_per_eV_per_atom_in_ranges_from_the_fermi_level": {"−1.5 to 0 eV": 0.65, "−0.3 to 0 eV": 0.14, "0 to 0.3 eV": 0.3, "0 to 1.5 eV": 0.61}, "shares_at_the_fermi_level_percent": {"Sr 4d": 33, "Ga 4p": 32, "Ir 5d": 22, "Ga 4s": 2, "the rest": 10}, "states_at_the_fermi_level_per_eV_per_atom_of_its_element": {"Sr 4d": 0.12, "Ir 5d": 0.081, "Ga 4s": 0.008, "Ga 4p": 0.12}}, "ground_state": {"method": "r²SCAN", "program": "our DFT code", "energy_above_hull_meV_per_atom": 0, "magnetic_order": "none"}, "notes_on_the_results": {"notes": ["Within 1.5 eV of the Fermi level the density of states, per eV and atom and averaged over about 0.1 eV, is highest (1.15) at −1.30 eV. Within 1.5 eV of the Fermi level it is lowest (0.086) at −0.05 eV.", "The remaining notes are on the crystal's structure and ground state.", "The ground state's bands, in r²SCAN, touch or overlap only slightly, and that functional can close a real gap.", "Spin–orbit coupling takes the ground state's density of states at the Fermi level from 0.12 to 0.26 per eV per atom."]}, "run_times": {"this_property": ["Our DFT code, r²SCAN single point with density of states, 2 runs (6 atoms, 320 k-points, 2,025-point k-mesh for the density of states): 32 s each on 4 vCPUs (AMD EPYC).", "Of these, the runs added for the analysis of the shells (methods run: r²SCAN) used 2.1 vCPU-minutes.", "Of these, the runs added for the analysis of the Fermi level (methods run: r²SCAN) used 2.1 vCPU-minutes.", "A calculation may also rest on runs that weren't added for it."]}}